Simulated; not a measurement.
{"formula": "CoHf3S6", "space_group": "R-3", "property": "magnetic ground state among collinear orders", "method": {"name": "r²SCAN", "program": "dft", "known_error": "On metals of V to Ni other than oxides and halides in our tests, it told rightly whether a magnet has a net moment or is an antiferromagnet in 82 of 96, made strong magnets' net moments 14% too large on average, and gave moments to 13 of 22 that have no magnetic order. Its competing phases and elements may have used any of our builds. Put on one zero, their energies agreed within 0.13 meV per atom in nine of ten, but about one magnetic run in fifty ended in another state."}, "notes": ["The moments are spins alone, and a site's is that within a sphere whose radius is about 0.4 of its atom's shortest bond.", "The values with spin–orbit coupling rest on a further run, with no atom moved and the spins started along c. All the others leave it out.", "Moments that are too large can reverse the polarisation's sign, as they do in iron.", "In our tests r²SCAN made most magnetic metals' net moments too large, a few by over half. A weak moment can be several times too large, and even a large one may not be real.", "Without a U, r²SCAN can turn an insulating sulfide or selenide with moments into a metal, as r²SCAN did GaV₄S₈ in our tests, though most such metals had no gap in HSE06 either.", "r²SCAN puts the magnetic metals Cr, Fe and Co too low in energy beside many of their compounds, so this crystal's energy above the hull may be too high."], "caution": "Some of these results are doubtful; see the notes after them.", "structure": {"cell": {"a": 6.207, "c": 17.445}, "sites": [["Co", "3a", 0, 0, 0], ["Hf", "3b", 0, 0, 0.5], ["Hf", "6c", 0, 0, 0.1701], ["S", "18f", 0.0035, 0.3295, 0.081]], "relaxed_in": "r²SCAN", "starting_structure": "a calculated one from the Materials Project"}, "values": {"magnetic_order": "ferromagnetic", "kind_of_order_is_decided_in_this_method": false, "net_moment_μB_per_formula_unit": 1.81, "magnetisation_T": 0.11, "site_moments_μB": {"Co": 1.83}, "spin_polarisation_at_fermi_level_percent": -13, "with_spin_orbit": {"sizes_of_spin_moments_μB": {"Co": 1.82}, "net_spin_moment_μB_per_formula_unit": 1.75}, "without_it_on_the_same_k_points": {"sizes_of_spin_moments_μB": {"Co": 1.82}, "net_spin_moment_μB_per_formula_unit": 1.75}, "list_of_orders": [{"order": "parallel spins", "energy_meV_per_magnetic_atom": 0}, {"order": "spins opposed in 2/3 of the Co–Co pairs at 6.21 Å and half at 6.83 Å", "energy_meV_per_magnetic_atom": 5.0}, {"order": "spins opposed in 2/3 of the Co–Co pairs at 6.21 Å and 1/3 at 6.83 Å", "energy_meV_per_magnetic_atom": 5.0}, {"order": "spins opposed in none of the Co–Co pairs at 6.21 Å and all at 6.83 Å", "energy_meV_per_magnetic_atom": 8.8}]}, "ground_state": {"method": "r²SCAN", "program": "dft", "energy_above_hull_meV_per_atom": 57}, "notes_on_the_results": {"notes": ["By their coarse meshes of k-points, the list's energies can be several meV off.", "The polarisation is averaged over about 0.1 eV, and is negative since it favours the minority spin.", "The magnetic order is undecided, since the lowest states are too close to rank with confidence. One of them has opposed spins and no net moment, and the values are for another.", "No state is clearly lower than this one, of those found from eight collinear starts. The list's distances and energies, per Co, are from rougher runs with fewer k-points, on the structure relaxed from parallel spins. With the full k-points, and relaxed only where that promised a gain, the best other state (spins opposed in 2/3 of the pairs at 6.21 Å and 1/3 at 6.83 Å) lies 0.2 meV per Co higher. The list leaves out further states, from +11.3 up."]}}